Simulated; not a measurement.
{"material": "Ta(110) on TiSi-ended Ti₅Si₃(10−11) (Mn₅Si₃ structure)", "family": "metal films on silicides and a germanide", "design": {"metal": "Ta(110)", "substrate": "Ti5Si3(10-11):TiSi"}, "interface": "Ta(110) on TiSi-ended Ti₅Si₃(10−11) (Mn₅Si₃ structure)", "metal_structure": "bcc", "model": "A clean film on a clean face, at 0 K. It is strained to a common cell with at least six of its atoms to a layer, and never to a smaller one or a multiple of that, even where the two lattices match, so it usually meets the face at many different sites. The work of adhesion is the work to part them, or twice the metal's surface energy if that is less. The contact angle follows from it by the Young–Dupré equation.", "method": "r²SCAN+rVV10 with PAW at 450 eV, in the DFT code. The learned potential PET-MAD searched for the face's reconstruction and the film's placing, and DFT relaxed the lowest that it found, with the ceramic's lower half held and the film's outer layers rigid. There is no dipole correction. Each material's crystal and surface energy, and an insulator's band edges, were calculated once beforehand, and aren't among this design's timed runs.", "check_against_measurements": {"summary": "No measurement of wetting was found for these crystals, so the values are unchecked. On insulating oxides and halides, the same method's changes were 0.73 J/m² off, against 0.84 for predicting none.", "properties": {}}, "warnings": ["This face's ending names its highest atoms, or an ionic crystal's highest cation, which needn't make up its whole outer plane."], "work_of_adhesion_J_per_m2": 4.16, "work_to_part_J_per_m2": 4.16, "work_to_part_before_sides_relax_J_per_m2": 5.01, "work_to_part_by_PET_MAD_J_per_m2": 3.77, "given_back_as_sides_relax_J_per_m2": {"film": 0.59, "ceramic": 0.27}, "contact_angle_degrees": 63, "metal_surface_energy_J_per_m2": 2.86, "ceramic_surface_energy_mean_of_both_faces_J_per_m2": 2.6, "first_layer_above_highest_ceramic_atom_angstrom": 1.74, "first_layer_to_nearest_ceramic_atom": {"Ta–Ti": {"least_angstrom": 2.53, "mean_angstrom": 2.84, "film_atoms": 16, "film_atoms_near_the_least": 9, "near_means_within_angstrom": 0.35}, "Ta–Si": {"least_angstrom": 2.52, "mean_angstrom": 2.82, "film_atoms": 16, "film_atoms_near_the_least": 12, "near_means_within_angstrom": 0.35}}, "in_the_top_angstrom_of_a_cell_of_the_bare_face": "3 Ti and 3 Si", "area_angstrom2": 122.1, "film_principal_strains": [0.0415, -0.0461], "angle_as_laid_between_film_shortest_in_plane_bond_and_face_shortest_repeat_degrees": 20.2, "k_mesh": [4, 2, 1], "crystals": ["Ti₅Si₃ is indexed in P63/mcm, with a = 7.432 Å, c = 5.100 Å, as DFT relaxed it. It started from the Crystallography Open Database's entry 1541130, which PET-MAD relaxed first."], "structure_relaxed_by_PET_MAD": {"cell_angstrom": [[3.064, 6.771, 0.0], [-14.963, 6.771, 0.0], [0.0, 0.0, 30.922]], "elements": ["Ti", "Ti", "Ti", "Ti", "Si", "Si", "Ti", "Ti", "Ti", "Ti", "Si", "Si", "Ti", "Ti", "Si", "Si", "Ti", "Ti", "Ti", "Ti", "Si", "Si", "Ti", "Ti", "Ti", "Ti", "Si", "Si", "Ti", "Ti", "Si", "Si", "Ti", "Ti", "Ti", "Ti", "Si", "Si", "Ti", "Ti", "Ti", "Ti", "Si", "Si", "Ti", "Ti", "Si", "Si", "Ti", "Ti", "Ti", "Ti", "Si", "Si", "Ti", "Ti", "Ti", "Ti", "Si", "Si", "Ti", "Ti", "Si", "Si", "Ti", "Ti", "Ti", "Ti", "Si", "Si", "Ti", "Ti", "Ti", "Ti", "Si", "Si", "Ti", "Ti", "Si", "Si", "Ti", "Ti", "Ti", "Ti", "Si", "Si", "Ti", "Ti", "Ti", "Ti", "Si", "Si", "Ti", "Ti", "Si", "Si", "Ta", "Ta", "Ta", "Ta", "Ta", "Ta", "Ta", "Ta", "Ta", "Ta", "Ta", "Ta", "Ta", "Ta", "Ta", "Ta", "Ta", "Ta", "Ta", "Ta", "Ta", "Ta", "Ta", "Ta", "Ta", "Ta", "Ta", "Ta", "Ta", "Ta", "Ta", "Ta", "Ta", "Ta", "Ta", "Ta", "Ta", "Ta", "Ta", "Ta", "Ta", "Ta", "Ta", "Ta", "Ta", "Ta", "Ta", "Ta", "Ta", "Ta", "Ta", "Ta", "Ta", "Ta", "Ta", "Ta", "Ta", "Ta", "Ta", "Ta", "Ta", "Ta", "Ta", "Ta"], "positions_angstrom": [[-3.651, 2.605, 5.5], [-9.601, 9.376, 5.5], [1.181, 2.77, 5.7], [-4.768, 9.541, 5.7], [-0.786, 6.891, 5.846], [-9.8, 6.891, 5.846], [1.796, 7.247, 5.846], [-7.218, 7.247, 5.846], [-5.739, 4.661, 6.399], [-11.688, 11.432, 6.399], [-4.654, 7.025, 6.165], [-13.667, 7.025, 6.165], [-2.682, 5.23, 6.44], [-8.632, 12.001, 6.44], [-1.295, 3.04, 6.533], [-7.244, 9.811, 6.533], [-2.668, 8.343, 7.215], [-11.682, 8.343, 7.215], [0.328, 4.964, 7.283], [-8.686, 4.964, 7.283], [-4.104, 3.46, 7.873], [-10.054, 10.23, 7.873], [-2.686, 1.252, 7.895], [-8.636, 8.023, 7.895], [0.307, 1.906, 8.243], [-5.643, 8.677, 8.243], [2.285, 6.273, 8.226], [-6.728, 6.273, 8.226], [-4.134, 5.951, 8.548], [-13.148, 5.951, 8.548], [-1.558, 6.375, 8.6], [-10.572, 6.375, 8.6], [-6.443, 3.924, 9.23], [-12.392, 10.694, 9.23], [-1.888, 3.914, 9.218], [-7.838, 10.685, 9.218], [-3.666, 8.21, 9.786], [-12.68, 8.21, 9.786], [-1.084, 8.627, 9.914], [-10.098, 8.627, 9.914], [0.384, 5.937, 10.229], [-8.629, 5.937, 10.229], [-1.565, 1.589, 10.231], [-7.514, 8.36, 10.231], [-5.594, 6.61, 10.554], [-14.608, 6.61, 10.554], [-4.212, 4.385, 10.652], [-10.162, 11.156, 10.652], [0.389, 2.908, 11.271], [-5.584, 9.67, 11.23], [-2.551, 6.26, 11.22], [-11.593, 6.255, 11.218], [2.006, 4.811, 11.92], [-7.023, 4.767, 11.833], [-2.568, 9.32, 11.854], [-11.572, 9.326, 11.911], [-2.512, 3.262, 12.186], [-8.512, 9.969, 12.25], [-0.609, 7.606, 12.25], [-9.668, 7.546, 12.26], [-1.081, 0.607, 12.577], [-7.064, 7.268, 12.561], [-4.464, 7.703, 12.618], [-13.458, 7.7, 12.707], [-0.355, 5.308, 13.329], [-9.422, 5.191, 13.276], [-4.79, 5.258, 13.172], [-10.654, 11.992, 13.235], [-0.674, 2.858, 13.949], [-6.565, 9.48, 13.881], [-3.956, 9.887, 13.929], [-13.0, 9.91, 14.022], [-2.494, 7.308, 14.219], [-11.581, 7.202, 14.422], [-4.363, 2.941, 14.029], [-10.354, 9.653, 14.192], [0.519, 7.875, 14.622], [-8.514, 7.862, 14.556], [1.972, 5.683, 14.502], [-7.217, 5.634, 14.602], [-2.632, 4.47, 15.269], [-8.464, 10.888, 15.55], [-5.451, 7.396, 15.167], [-14.653, 7.623, 15.385], [-0.964, 6.361, 16.102], [-9.736, 5.987, 15.869], [0.462, 4.189, 16.012], [-8.416, 3.743, 16.034], [-5.485, 4.53, 15.952], [-11.314, 11.306, 16.089], [-3.575, 8.701, 16.3], [-12.816, 9.007, 16.476], [-4.116, 2.212, 16.379], [-10.047, 8.582, 16.511], [-1.524, 2.537, 16.537], [-7.238, 8.782, 16.558], [-11.72, 15.897, 18.383], [-14.002, 13.814, 17.903], [-16.055, 11.625, 18.252], [-15.063, 16.387, 18.611], [-17.208, 14.244, 18.311], [-19.237, 12.197, 18.266], [-18.285, 17.03, 18.387], [-20.291, 14.848, 18.214], [-19.321, 19.696, 17.39], [-21.492, 17.391, 18.414], [-23.51, 15.128, 18.73], [-22.602, 19.85, 18.301], [-24.574, 17.7, 18.391], [-26.578, 15.624, 18.683], [-25.593, 20.203, 18.156], [-12.816, 11.339, 18.388], [-13.338, 9.028, 20.788], [-12.371, 13.69, 20.582], [-14.422, 11.565, 20.656], [-13.426, 16.231, 20.742], [-15.522, 14.084, 20.64], [-17.621, 11.994, 20.657], [-16.693, 16.66, 20.766], [-18.731, 14.52, 20.675], [-20.843, 12.438, 20.596], [-19.822, 17.05, 20.748], [-21.821, 15.004, 20.77], [-20.848, 19.601, 20.63], [-22.974, 17.529, 20.745], [-25.082, 15.365, 20.893], [-24.141, 20.031, 20.697], [-26.203, 17.952, 20.737], [-11.847, 16.02, 23.092], [-13.931, 13.904, 23.092], [-16.016, 11.788, 23.092], [-15.036, 16.443, 23.092], [-17.12, 14.327, 23.092], [-19.204, 12.211, 23.092], [-18.224, 16.866, 23.092], [-20.309, 14.75, 23.092], [-19.329, 19.405, 23.092], [-21.413, 17.289, 23.092], [-23.497, 15.173, 23.092], [-22.518, 19.828, 23.092], [-24.602, 17.712, 23.092], [-26.686, 15.596, 23.092], [-25.706, 20.252, 23.092], [-12.827, 11.365, 23.092], [-13.317, 9.037, 25.422], [-12.337, 13.692, 25.422], [-14.421, 11.576, 25.422], [-13.442, 16.231, 25.422], [-15.526, 14.115, 25.422], [-17.61, 12.0, 25.422], [-16.63, 16.654, 25.422], [-18.714, 14.539, 25.422], [-20.798, 12.423, 25.422], [-19.819, 17.078, 25.422], [-21.903, 14.962, 25.422], [-20.923, 19.617, 25.422], [-23.007, 17.501, 25.422], [-25.092, 15.385, 25.422], [-24.112, 20.04, 25.422], [-26.196, 17.924, 25.422]]}, "structure_relaxed_by_DFT": {"cell_angstrom": [[3.064, 6.771, 0.0], [-14.963, 6.771, 0.0], [0.0, 0.0, 30.922]], "elements": ["Ti", "Ti", "Ti", "Ti", "Si", "Si", "Ti", "Ti", "Ti", "Ti", "Si", "Si", "Ti", "Ti", "Si", "Si", "Ti", "Ti", "Ti", "Ti", "Si", "Si", "Ti", "Ti", "Ti", "Ti", "Si", "Si", "Ti", "Ti", "Si", "Si", "Ti", "Ti", "Ti", "Ti", "Si", "Si", "Ti", "Ti", "Ti", "Ti", "Si", "Si", "Ti", "Ti", "Si", "Si", "Ti", "Ti", "Ti", "Ti", "Si", "Si", "Ti", "Ti", "Ti", "Ti", "Si", "Si", "Ti", "Ti", "Si", "Si", "Ti", "Ti", "Ti", "Ti", "Si", "Si", "Ti", "Ti", "Ti", "Ti", "Si", "Si", "Ti", "Ti", "Si", "Si", "Ti", "Ti", "Ti", "Ti", "Si", "Si", "Ti", "Ti", "Ti", "Ti", "Si", "Si", "Ti", "Ti", "Si", "Si", "Ta", "Ta", "Ta", "Ta", "Ta", "Ta", "Ta", "Ta", "Ta", "Ta", "Ta", "Ta", "Ta", "Ta", "Ta", "Ta", "Ta", "Ta", "Ta", "Ta", "Ta", "Ta", "Ta", "Ta", "Ta", "Ta", "Ta", "Ta", "Ta", "Ta", "Ta", "Ta", "Ta", "Ta", "Ta", "Ta", "Ta", "Ta", "Ta", "Ta", "Ta", "Ta", "Ta", "Ta", "Ta", "Ta", "Ta", "Ta", "Ta", "Ta", "Ta", "Ta", "Ta", "Ta", "Ta", "Ta", "Ta", "Ta", "Ta", "Ta", "Ta", "Ta", "Ta", "Ta"], "positions_angstrom": [[-3.651, 2.605, 5.5], [-9.601, 9.376, 5.5], [1.181, 2.77, 5.7], [-4.768, 9.541, 5.7], [-0.786, 6.891, 5.846], [-9.8, 6.891, 5.846], [1.796, 7.247, 5.846], [-7.218, 7.247, 5.846], [-5.739, 4.661, 6.399], [-11.688, 11.432, 6.399], [-4.654, 7.025, 6.165], [-13.667, 7.025, 6.165], [-2.682, 5.23, 6.44], [-8.632, 12.001, 6.44], [-1.295, 3.04, 6.533], [-7.244, 9.811, 6.533], [-2.668, 8.343, 7.215], [-11.682, 8.343, 7.215], [0.328, 4.964, 7.283], [-8.686, 4.964, 7.283], [-4.104, 3.46, 7.873], [-10.054, 10.23, 7.873], [-2.686, 1.252, 7.895], [-8.636, 8.023, 7.895], [0.307, 1.906, 8.243], [-5.643, 8.677, 8.243], [2.285, 6.273, 8.226], [-6.728, 6.273, 8.226], [-4.134, 5.951, 8.548], [-13.148, 5.951, 8.548], [-1.558, 6.375, 8.6], [-10.572, 6.375, 8.6], [-6.443, 3.924, 9.23], [-12.392, 10.694, 9.23], [-1.888, 3.914, 9.218], [-7.838, 10.685, 9.218], [-3.666, 8.21, 9.786], [-12.68, 8.21, 9.786], [-1.084, 8.627, 9.914], [-10.098, 8.627, 9.914], [0.384, 5.937, 10.229], [-8.629, 5.937, 10.229], [-1.565, 1.589, 10.231], [-7.514, 8.36, 10.231], [-5.594, 6.61, 10.554], [-14.608, 6.61, 10.554], [-4.212, 4.385, 10.652], [-10.162, 11.156, 10.652], [0.401, 2.899, 11.258], [-5.567, 9.65, 11.224], [-2.555, 6.256, 11.205], [-11.596, 6.26, 11.201], [1.986, 4.815, 11.925], [-7.041, 4.761, 11.836], [-2.571, 9.322, 11.844], [-11.575, 9.33, 11.9], [-2.521, 3.236, 12.177], [-8.502, 9.963, 12.236], [-0.629, 7.604, 12.264], [-9.676, 7.554, 12.27], [-1.084, 0.59, 12.562], [-7.061, 7.266, 12.552], [-4.456, 7.687, 12.622], [-13.453, 7.69, 12.71], [-0.352, 5.308, 13.334], [-9.393, 5.185, 13.245], [-4.788, 5.233, 13.14], [-10.684, 11.981, 13.205], [-0.673, 2.852, 13.935], [-6.564, 9.48, 13.89], [-3.948, 9.877, 13.925], [-12.988, 9.918, 14.004], [-2.507, 7.297, 14.238], [-11.561, 7.193, 14.405], [-4.357, 2.91, 14.018], [-10.35, 9.637, 14.175], [0.526, 7.867, 14.599], [-8.497, 7.86, 14.554], [1.957, 5.683, 14.497], [-7.214, 5.625, 14.586], [-2.608, 4.417, 15.227], [-8.442, 10.903, 15.466], [-5.424, 7.374, 15.157], [-14.616, 7.613, 15.335], [-0.978, 6.333, 16.064], [-9.704, 5.971, 15.857], [0.467, 4.169, 15.99], [-8.385, 3.726, 16.02], [-5.456, 4.523, 15.913], [-11.286, 11.309, 16.054], [-3.551, 8.687, 16.301], [-12.804, 9.006, 16.47], [-4.094, 2.184, 16.39], [-10.02, 8.563, 16.517], [-1.487, 2.484, 16.507], [-7.214, 8.812, 16.535], [-11.692, 15.898, 18.366], [-13.983, 13.78, 17.86], [-16.01, 11.618, 18.232], [-14.985, 16.392, 18.612], [-17.175, 14.22, 18.29], [-19.232, 12.211, 18.204], [-18.274, 17.041, 18.378], [-20.281, 14.872, 18.199], [-19.259, 19.716, 17.325], [-21.458, 17.434, 18.377], [-23.462, 15.117, 18.73], [-22.603, 19.85, 18.268], [-24.541, 17.693, 18.355], [-26.546, 15.629, 18.669], [-25.579, 20.196, 18.14], [-12.792, 11.337, 18.343], [-13.314, 9.045, 20.75], [-12.362, 13.702, 20.544], [-14.401, 11.578, 20.616], [-13.411, 16.224, 20.736], [-15.52, 14.079, 20.608], [-17.634, 11.976, 20.615], [-16.681, 16.656, 20.739], [-18.714, 14.525, 20.636], [-20.814, 12.441, 20.542], [-19.807, 17.059, 20.71], [-21.807, 14.99, 20.731], [-20.819, 19.596, 20.577], [-22.971, 17.543, 20.697], [-25.067, 15.367, 20.852], [-24.134, 20.038, 20.676], [-26.194, 17.971, 20.69], [-11.839, 16.022, 23.013], [-13.923, 13.906, 23.013], [-16.007, 11.79, 23.013], [-15.028, 16.445, 23.013], [-17.112, 14.329, 23.013], [-19.196, 12.213, 23.013], [-18.216, 16.868, 23.013], [-20.3, 14.752, 23.013], [-19.321, 19.408, 23.013], [-21.405, 17.292, 23.013], [-23.489, 15.176, 23.013], [-22.509, 19.831, 23.013], [-24.593, 17.715, 23.013], [-26.678, 15.599, 23.013], [-25.698, 20.254, 23.013], [-12.819, 11.367, 23.013], [-13.308, 9.04, 25.343], [-12.329, 13.694, 25.343], [-14.413, 11.579, 25.343], [-13.433, 16.234, 25.343], [-15.518, 14.118, 25.343], [-17.602, 12.002, 25.343], [-16.622, 16.657, 25.343], [-18.706, 14.541, 25.343], [-20.79, 12.425, 25.343], [-19.811, 17.08, 25.343], [-21.895, 14.964, 25.343], [-20.915, 19.619, 25.343], [-22.999, 17.503, 25.343], [-25.083, 15.387, 25.343], [-24.104, 20.042, 25.343], [-26.188, 17.926, 25.343]]}, "run_times": ["search of a film's placings with PET-MAD (160 atoms): 133 s on 16 vCPUs (AMD EPYC).", "r²SCAN+rVV10 relaxation of a slab, 5 runs (64 to 160 atoms): 60 to 770 s each on 16 vCPUs (AMD EPYC, Intel Xeon)."]}